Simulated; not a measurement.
{"formula": "CaNb2O6", "space_group": "Pbcn", "property": "infrared spectrum", "method": {"name": "r²SCAN, from the harmonic vibrations at Γ and the Born charges", "program": "dft", "known_error": "In our tests of r²SCAN on 200 measured infrared and Raman lines of 41 crystals, half of the frequencies were within 1.6% and nine in ten within 7%, soft ones worst, but no intensity was compared with a measurement."}, "notes": ["By symmetry, the optical modes are 13Ag + 14B1g + 13B2g + 14B3g, seen in Raman spectra alone; 13B1u + 12B2u + 13B3u, seen in infrared spectra alone; and 13Au, seen in neither.", "The lines are at their harmonic, transverse frequencies. Stability away from Γ wasn't calculated. Only some are described one by one, mostly the strongest. Intensities are areas, averaged over directions and for a mole of the formula as it's written. A relative one has the largest as 100, and is null where symmetry forbids the line. Brackets give the direction of the field that is absorbed. Only the main shares of the kinetic energy are given. A line with no motion named may still stretch bonds.", "The remaining notes are on the crystal's structure and ground state.", "In a wide-gap oxide of Ti, V, Nb, Ta, Mo or W, the gap in r²SCAN is typically 0 to 15% below the measured edge of absorption, by our tests."], "values": {"infrared_active_lines": 38, "strongest_line_cm-1": 529, "its_intensity_km_per_mol": 1918, "total_intensity_km_per_mol": 10821, "highest_polar_longitudinal_frequency_cm-1": 906, "lines": [{"frequency_cm-1": 59, "symmetry": "B3g", "relative_intensity": null, "raman_active": true, "kinetic_energy": "Nb 65%, O 33%"}, {"frequency_cm-1": 244, "symmetry": "B2u (∥ b)", "relative_intensity": 43, "raman_active": false, "kinetic_energy": "O 49%, Nb 45%"}, {"frequency_cm-1": 252, "symmetry": "B1u (∥ c)", "relative_intensity": 46, "raman_active": false, "kinetic_energy": "O 59%, Ca 36%"}, {"frequency_cm-1": 351, "symmetry": "B1u (∥ c)", "relative_intensity": 22, "raman_active": false, "kinetic_energy": "Ca 48%, O 30%, Nb 22%"}, {"frequency_cm-1": 457, "symmetry": "B2u (∥ b)", "relative_intensity": 26, "raman_active": false, "kinetic_energy": "O 91%", "motion": "stretches Nb–O"}, {"frequency_cm-1": 529, "symmetry": "B1u (∥ c)", "relative_intensity": 100, "raman_active": false, "kinetic_energy": "O 95%", "motion": "stretches Nb–O"}, {"frequency_cm-1": 577, "symmetry": "B3u (∥ a)", "relative_intensity": 30, "raman_active": false, "kinetic_energy": "O 85%", "motion": "stretches Nb–O"}, {"frequency_cm-1": 736, "symmetry": "B2u (∥ b)", "relative_intensity": 23, "raman_active": false, "kinetic_energy": "O 86%", "motion": "stretches Nb–O"}, {"frequency_cm-1": 740, "symmetry": "B3u (∥ a)", "relative_intensity": 67, "raman_active": false, "kinetic_energy": "O 85%", "motion": "stretches Nb–O"}, {"frequency_cm-1": 907, "symmetry": "B2g", "relative_intensity": null, "raman_active": true, "kinetic_energy": "O 85%, Nb 15%", "motion": "stretches Nb–O"}], "all_absorbing_lines_cm-1": [108, 129, 138, 144, 153, 158, 175, 185, 206, 214, 224, 234, 235, 244, 252, 266, 276, 282, 310, 323, 350, 351, 377, 385, 430, 440, 457, 477, 489, 529, 577, 616, 648, 736, 740, 846, 865, 895], "their_relative_intensities": [2, 9, 1, 1, 2, 0, 1, 5, 0, 15, 21, 1, 0, 43, 46, 18, 2, 14, 0, 7, 7, 22, 5, 9, 17, 9, 26, 9, 1, 100, 30, 17, 5, 23, 67, 21, 4, 4]}, "structure": {"cell": {"a": 15.001, "b": 5.784, "c": 5.218}, "sites": [["Ca", "4c", 0, 0.2221, 0.25], ["Nb", "8d", 0.1651, 0.3138, 0.7009], ["O", "8d", 0.0884, 0.0986, 0.5954], ["O", "8d", 0.0997, 0.4304, 0.9916], ["O", "8d", 0.243, 0.3599, 0.3766]], "relaxed_in": "r²SCAN", "starting_structure": "a measured one from the Crystallography Open Database"}, "measured": ["The measured highest Raman-active phonon that isn't an LO mode is 904 cm⁻¹, at room temperature, by Raman scattering, on a nanopowder (Mathai et al., Advances in Condensed Matter Physics, 2014).", "A measured frequency includes anharmonicity, which a harmonic one leaves out, and a mode that the measurement doesn't see can lie higher."], "ground_state": {"method": "r²SCAN", "program": "dft", "energy_above_hull_meV_per_atom": 0, "magnetic_order": "none"}, "notes_on_the_results": {"notes": ["The Born charges, as means over directions and each element's atoms, are 2.91 for Ca, 5.66 for Nb and −2.37 for O."]}, "run_times": {"this_property": ["r²SCAN DFPT Γ-point phonons, permittivity and Born charges with their ground state (36 atoms, 24 k-points, 96-point k-mesh for the field's response in a reduced basis): 9.7 min on 16 vCPUs (AMD EPYC)."]}}